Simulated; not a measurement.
{"formula": "CsAgLaBr6", "space_group": "C2", "property": "effective masses", "method": {"name": "r²SCAN+rVV10 without spin–orbit coupling or phonons, as the bare bands' conductivity masses, averaged over each edge's carriers at 300 K", "program": "The DFT code and BoltzTraP2 26.3.1"}, "notes": ["A carrier's mass is the harmonic mean over directions.", "The distance to the next band is the least at one k-point, among the states within 0.1 eV of the edge.", "The masses are averaged over magnetic domains.", "The moments are held in their order, which a real crystal may have lost at 300 K. Another order, even of nearly the same energy, can halve or double a heavy mass.", "Values are capped at 50 mₑ. A heavier mass is only rough, and the interpolation's noise can make it far too light.", "The remaining notes are on the crystal's structure and ground state.", "Without a U, the gap in r²SCAN+rVV10 of a compound with moments on an open d shell can be several times too narrow.", "r²SCAN+rVV10 can choose the wrong magnetic order, or give one to a crystal that really has none."], "caution": "Some of these results are doubtful; see the notes after them.", "structure": {"cell": {"a": 7.615, "b": 11.337, "c": 8.349, "beta": 97.64}, "sites": [["Cs", "2a", 0, 0, 0], ["Ag", "2b", 0, 0.2783, 0.5], ["La", "2b", 0, 0.6513, 0.5], ["Br", "4c", 0.154, 0.44, 0.6875], ["Br", "4c", 0.1866, 0.1194, 0.6717], ["Br", "4c", 0.2127, 0.773, 0.7581]], "relaxed_in": "r²SCAN+rVV10", "starting_structure": "a calculated one from the Alexandria database"}, "values": {"electron_mass_mₑ": 38, "electron_masses_by_direction_mₑ": {"along b": 21, "along a": "over 50", "normal to the ab plane": "over 50"}, "electron_density_of_states_mass_mₑ": 11, "effective_density_of_conduction_states_at_300_K_per_cm3": 9.7e+20, "distance_to_the_next_conduction_band_of_its_spin_eV": 3.14, "hole_mass_mₑ": 23, "hole_masses_by_direction_mₑ": {"along b": 13, "along [101]": 28, "at 4° from [10−1]": "over 50"}, "hole_density_of_states_mass_mₑ": 11, "effective_density_of_valence_states_at_300_K_per_cm3": 9e+20, "distance_to_the_next_valence_band_of_its_spin_eV": 0.46}, "ground_state": {"method": "r²SCAN+rVV10", "program": "dft", "energy_above_hull_meV_per_atom": 131, "magnetic_order": "antiferromagnetic"}, "notes_on_the_results": {"notes": ["Electrons: 21.0 mₑ along b, 52 along a and 79 normal to the ab plane, with a harmonic mean of 37.7. Their density-of-states mass, with all bands and valleys, is 11.4 mₑ. At the edge's own wavevector, the next band of its spin lies 3.21 eV higher. Among the states within 0.1 eV of the edge, that vertical distance falls to about 3.14 eV.", "Holes: 12.8 mₑ along b, 28.5 along [101] and 67 at 4° from [10−1], with a harmonic mean of 23.4. Their density-of-states mass, with all bands and valleys, is 10.9 mₑ. At the edge's own wavevector, the next band of its spin lies 0.52 eV lower. Among the states within 0.1 eV of the edge, that vertical distance falls to about 0.46 eV.", "The gap of these bands, 0.51 eV, is well under HSE06's, 1.26, so their edges may be other states than the real ones, or have other shapes.", "The magnetic cell is twice as large as the crystal's primitive cell. That folds the bands, so the next band can be the same one, brought from another wavevector.", "The remaining notes are on the crystal's structure and ground state.", "The crystal's relaxation moved far from the starting structure."], "on_the_method": {"known_error": "We have no test on magnets or on bands as narrow as its electrons' and holes', whose masses depend strongly on the functional, and whose real carriers often hop as small polarons."}}, "run_times": {"this_property": ["r²SCAN+rVV10 single point with band energies, 4 runs (18 atoms, 72 k-points, spin-polarised): from 1.8 min (bands at 43 k-points) to 6.5 min (bands at 320 k-points) on 16 vCPUs (Intel Xeon), summing to 17 min.", "BoltzTraP2, band interpolation and Boltzmann transport (18 atoms, 4 bands, 141 irreducible k-points): 2 s on 4 vCPUs (AMD EPYC).", "Together these used 4.4 vCPU-hours."]}}